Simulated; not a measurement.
{"formula": "C13H13BrN2O2", "space_group": "P2_1", "property": "band gap", "method": {"name": "HSE06, without phonons or spin–orbit coupling, but for the values that name the coupling", "program": "dft", "known_error": "In our tests on crystals of molecules or rare-gas atoms, HSE06's gap was 2 to 4.6 eV narrower than our G₀W₀'s and 3.8 narrower than one measured band gap, though 0.3 above one edge of absorption."}, "notes": ["HSE06's band edges were sought on its k-mesh, at points where the ground state's bands lie at or near their edges, and where its own levels pointed to a narrower gap. So a place that symmetry doesn't fix is usually taken from those bands, and is only rough.", "Coordinates of k are in the reciprocal axes of the conventional cell."], "structure": {"cell": {"a": 10.312, "b": 5.587, "c": 11.038, "beta": 108.85}, "sites": [["C", "2a", 0.0041, 0, 0.3712], ["C", "2a", 0.0089, 0.2209, 0.3152], ["C", "2a", 0.0937, 0.3534, 0.015], ["C", "2a", 0.1084, 0.8287, 0.766], ["C", "2a", 0.1223, 0.3869, 0.6553], ["C", "2a", 0.2335, 0.7132, 0.7904], ["C", "2a", 0.242, 0.4913, 0.7358], ["C", "2a", 0.3093, 0.1673, 0.0892], ["C", "2a", 0.3786, 0.3685, 0.7608], ["C", "2a", 0.3825, 0.9287, 0.1253], ["C", "2a", 0.3989, 0.858, 0.2646], ["C", "2a", 0.4348, 0.6688, 0.6167], ["C", "2a", 0.4517, 0.4223, 0.6608], ["H", "2a", -0.0086, 0.3117, 0.0158], ["H", "2a", 0.0918, 0.4037, 0.9188], ["H", "2a", 0.0966, 0.9164, 0.4334], ["H", "2a", 0.102, 1.0003, 0.8092], ["H", "2a", 0.1273, 0.214, 0.6123], ["H", "2a", 0.1378, 0.498, 0.0816], ["H", "2a", 0.3271, 0.7931, 0.8526], ["H", "2a", 0.3206, 0.7925, 0.061], ["H", "2a", 0.3252, 0.9418, 0.3031], ["H", "2a", 0.3619, 0.1735, 0.7551], ["H", "2a", 0.3898, 0.664, 0.2692], ["H", "2a", 0.412, 0.3063, 0.5775], ["H", "2a", 0.4666, 0.3694, 0.9593], ["O", "2a", 0.1733, 0.1388, 0.0545], ["O", "2a", 0.3635, 0.3598, 0.0899], ["N", "2a", 0.4198, 0.8631, 0.5788], ["N", "2a", 0.4794, 0.445, 0.8804], ["Br", "2a", 0.1794, 0.3838, 0.3512]], "relaxed_in": "r²SCAN+rVV10", "starting_structure": "a measured one from the Crystallography Open Database"}, "values": {"band_gap_eV": 4.68, "gap_type": "indirect", "valence_top_at": "zone-boundary point k = (0.5, 0, 0)", "conduction_bottom_at": "near k = (0, 0.47, 0)", "least_direct_gap_eV": 4.81, "least_direct_gap_at": "zone-boundary point k = (0.5, 0, 0)", "band_gap_with_spin_orbit_eV": 4.68}, "ground_state": {"method": "r²SCAN+rVV10", "program": "dft", "energy_above_hull_meV_per_atom": 266, "band_gap_eV": 3.61, "magnetic_order": "none"}, "notes_on_the_results": {"notes": ["Spin–orbit coupling doesn't change the gap in r²SCAN on this structure, and so is taken not to change HSE06's.", "The remaining notes are on the crystal's structure and ground state.", "Its volume ends 6% smaller than in the measured structure from which it began. The calculation leaves out thermal and zero-point expansion."]}, "run_times": {"this_property": ["HSE06 single point with band energies (62 atoms, 12 k-points, bands at 9 k-points): 43 s on 16 vCPUs (AMD EPYC).", "r²SCAN single point, 2 runs (62 atoms): 8 s (16 k-points) and 17 s (72 k-points) on 16 vCPUs (AMD EPYC).", "r²SCAN single point with band energies, 3 runs (62 atoms, 16 k-points): from 38 s (bands at 61 k-points) to 66 s (bands at 43 k-points) on 16 vCPUs (Intel Xeon), summing to 2.8 min.", "r²SCAN+SOC single point with band energies (62 atoms, 16 k-points, with a search for the band edges over many further k-points): 99 s on 16 vCPUs (AMD EPYC).", "Together these used 89 vCPU-minutes.", "Of these, the runs added for a study of the band edges with spin–orbit coupling (methods run: r²SCAN, r²SCAN+SOC) used 78 vCPU-minutes.", "A calculation may also rest on runs that weren't added for it."]}}